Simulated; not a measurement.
{"formula": "LaScGa", "space_group": "P4/nmm", "property": "orbital make-up of the electronic states", "method": {"name": "r²SCAN, with Löwdin's projections of the states", "program": "our DFT code", "known_error": "In our tests on 61 crystals, our DFT code and VASP agreed within 0.05 eV on a centre and 1 point on a share nine times in ten, but another choice of orbitals often changes a share by 10 to 60% of itself, and typically moves a centre by 0.1 eV, or by 0.3 for an early metal's d and 0.7 for a metal's p."}, "notes": ["Our DFT code projects the states on free atoms' orbitals, made orthogonal by Löwdin's method, and our own script averages over energy, so counts and shares are approximate.", "A shell's centre is the mean energy of the middle 80% of its filled states, over all its element's atoms, and its marks are the means around their 10% and 90% points. Its count includes its share of the bonds, so a formally empty shell has one too.", "Energies are from the Fermi level, and states are counted down to −12 eV, or −17 for La 5d, Sc 3d, Ga 4s and Ga 4p. A shell may have gaps between its marks, so its centre is a mean and needn't be a level. Weight in a distant band can pull a mark far out, and the centre too.", "Densities of states are of both spins, and are converged to about 5%, except beside narrow peaks and in dips. Those at the Fermi level are averaged over about 0.1 eV, so beside a steep edge they take in its tail.", "The rest of the states lies in shells that aren't named, such as most elements' outer s, or in no orbital, as between the atoms. Most metals' empty p shells aren't projected on, so their neighbours' counts and shares take in part of that weight.", "The d shells of La and Sc are wide enough to take in part of the neighbours' states, so their weight in the filled states and at the Fermi level can be too high.", "The f shell of La is empty in the free atom, so its count is mixed in from other states, and its weight in the filled states and at the Fermi level depends much on the projection.", "The remaining notes are on the crystal's structure and ground state.", "r²SCAN can give a metal moments that are too large, or that the real one lacks, and can choose the wrong order."], "values": {"filled_shells": {"La 5d": {"electrons_per_atom": 2.1, "centre_eV": -1.34, "lower_mark_eV": -4.5, "upper_mark_eV": -0.3}, "La 4f": {"electrons_per_atom": 0.1, "centre_eV": -0.95, "lower_mark_eV": -3.0, "upper_mark_eV": -0.2}, "Sc 3d": {"electrons_per_atom": 1.7, "centre_eV": -1.25, "lower_mark_eV": -4.1, "upper_mark_eV": -0.3}, "Ga 4s": {"electrons_per_atom": 1.2, "centre_eV": -6.11, "lower_mark_eV": -6.7, "upper_mark_eV": -4.9}, "Ga 4p": {"electrons_per_atom": 2.6, "centre_eV": -1.42, "lower_mark_eV": -2.6, "upper_mark_eV": -0.6}}, "states_at_the_fermi_level_per_eV_per_atom": 0.36, "mean_states_per_eV_per_atom_in_ranges_from_the_fermi_level": {"−1.5 to 0 eV": 1.02, "−0.3 to 0 eV": 0.5, "0 to 0.3 eV": 0.46, "0 to 1.5 eV": 1.19}, "shares_at_the_fermi_level_percent": {"La 5d": 38, "Sc 3d": 31, "Ga 4p": 19, "La 4f": 4, "Ga 4s": 1, "the rest": 6}, "states_at_the_fermi_level_per_eV_per_atom_of_its_element": {"La 5d": 0.41, "La 4f": 0.045, "Sc 3d": 0.33, "Ga 4s": 0.009, "Ga 4p": 0.21}}, "structure": {"origin_choice": 2, "cell": {"a": 4.638, "c": 7.466}, "sites": [["La", "2c", 0.25, 0.25, 0.353], ["Sc", "2a", 0.75, 0.25, 0], ["Ga", "2c", 0.25, 0.25, 0.7798]], "relaxed_in": "r²SCAN", "starting_structure": "a calculated one from the Alexandria database"}, "ground_state": {"method": "r²SCAN", "program": "our DFT code", "energy_above_hull_meV_per_atom": 0, "magnetic_order": "ferromagnetic"}, "notes_on_the_results": {"notes": ["Within 1.5 eV of the Fermi level the density of states, per eV and atom and averaged over about 0.1 eV, is highest (1.79) at the upper end of that range. Within 1.5 eV of the Fermi level it is lowest (0.35) at −0.05 eV."]}, "run_times": {"this_property": ["Our DFT code, r²SCAN single point with density of states (6 atoms, 320 k-points, 1,764-point k-mesh for the density of states, spin-polarised): 25 s on 16 vCPUs (AMD EPYC)."]}}